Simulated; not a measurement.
{"formula": "La2Cu2Ag", "space_group": "Cmmm", "property": "plasma frequency and Fermi velocity", "method": {"name": "r²SCAN", "program": "The DFT code and BoltzTraP2 26.3.1", "known_error": "In our tests on 28 metals, its plasma frequencies missed the measured ones by 13% in the median and were mostly too high, most of all in the magnets Fe and FeSn, at 1.7 and 2.6 times the measured."}, "notes": ["BoltzTraP2 interpolated the bands from 774 irreducible k-points. The sums over the Fermi surface are at 300 K, without spin–orbit coupling. The plasma frequency is Drude's, unscreened. All electrons are taken to have one mean free path λ, which isn't calculated. Correlations that make electrons heavier are left out."], "structure": {"cell": {"a": 4.188, "b": 14.378, "c": 3.862}, "sites": [["La", "4i", 0, 0.1267, 0], ["Cu", "4j", 0, 0.2967, 0.5], ["Ag", "2c", 0.5, 0, 0.5]], "relaxed_in": "r²SCAN", "starting_structure": "a calculated one from the Alexandria database"}, "values": {"plasma_frequency_eV": 4.1, "rms_fermi_velocity_1e5_m_per_s": 4.74, "resistivity_times_mean_free_path_1e-16_ohm_m2": 14.6, "lowest_plasma_frequency_eV": 3.88, "highest_plasma_frequency_eV": 4.22, "resistivity_times_mean_free_path_along_best_axis_1e-16_ohm_m2": 13.8, "resistivity_times_mean_free_path_along_worst_axis_1e-16_ohm_m2": 15.4}, "ground_state": {"method": "r²SCAN", "program": "dft", "energy_above_hull_meV_per_atom": 3, "magnetic_order": "none"}, "notes_on_the_results": {"notes": ["The plasma frequency is 4.22 eV along a, 4.18 along c and 3.88 along b, with a root mean square of 4.10. On their own k-mesh, these sums have 0.67 states per eV and atom at the Fermi level.", "The resistivity times λ is 13.8 × 10⁻¹⁶ Ω m² along a, 14.7 along c and 15.4 along b, with a harmonic mean of 14.6."]}, "run_times": {"this_property": ["r²SCAN single point with band energies, 4 runs (5 atoms, 384 k-points): from 15 s (bands at 132 k-points) to 29 s (bands at 320 k-points) on 4 vCPUs (AMD EPYC), summing to 91 s.", "r²SCAN single point with band energies (5 atoms, 384 k-points, bands at 774 k-points): 14 s on 16 vCPUs (AMD EPYC).", "BoltzTraP2, band interpolation and Boltzmann transport, 3 runs (5 atoms, 6 bands): from 4 s (132 irreducible k-points) to 7 s (774 irreducible k-points) on 4 vCPUs (AMD EPYC), summing to 15 s.", "Together these used 11 vCPU-minutes."]}}